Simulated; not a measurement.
{"formula": "Ga7AlP8", "space_group": "F-43m", "property": "Pockels effect", "method": {"name": "r²SCAN perturbation theory for χ⁽²⁾, the Raman tensors, the Born charges and the vibrations at Γ, in a clamped cell at 0 K and at low optical frequency", "program": "The DFT code, with our own scripts for combining those by Veithen, Gonze and Ghosez's formula", "known_error": "In our tests on ten bulk crystals with gaps over 1.5 eV in r²SCAN, a main entry was typically 16% from the measured one and 0.6 to 1.3 times it, but three or four times off against films of AlN and GaN, and other entries were rougher."}, "notes": ["r is in Voigt's notation, with x, y and z along a, b and c. Symmetry gives the entries that aren't listed, and all change sign in the inverted crystal.", "Each largest value is over all polarisations of the light and directions of the field. The field's sense, which isn't given, is the one that makes r positive, and its parts' signs follow that.", "A field E changes the refractive index n by −n³rE/2.", "A direction in square brackets is a lattice vector's.", "The remaining notes are on the crystal's structure and ground state.", "The gap in r²SCAN is typically 20 to 30% too narrow, by our tests."], "values": {"largest_r_pm_per_V": 1.54, "largest_n3r_pm_per_V": 42.4, "largest_n3r_over_the_permittivity_along_the_field_pm_per_V": 3.8, "of_the_largest_r": {"light_polarised": "along [111]", "field": "along [111]", "electrons_part_pm_per_V": 2.14, "ions_part_pm_per_V": -0.6, "clamped_permittivity_along_the_field": 11.2, "vibrations_that_give_most": [{"frequency_cm-1": 357, "part_pm_per_V": -0.44, "kinetic_energy": "71% on P and 29% on Ga"}, {"frequency_cm-1": 355, "part_pm_per_V": -0.1, "kinetic_energy": "79% on P and 21% on Ga"}]}, "r_pm_per_V": {"r41": 1.34}, "electrons_parts_pm_per_V": {"r41": 1.85}, "ions_parts_pm_per_V": {"r41": -0.52}, "refractive_index": 3.018}, "structure": {"cell": {"a": 10.912}, "sites": [["Ga", "4a", 0, 0, 0], ["Ga", "24g", 0.0001, 0.25, 0.25], ["Al", "4b", 0.5, 0.5, 0.5], ["P", "16e", 0.375, 0.375, 0.375], ["P", "16e", 0.875, 0.875, 0.875]], "relaxed_in": "r²SCAN", "starting_structure": "an ordered model of a disordered alloy, made by putting other elements into a structure from the Materials Project or the Crystallography Open Database and relaxing it with the learned potential PET-OMat"}, "ground_state": {"method": "r²SCAN", "program": "dft", "energy_above_hull_meV_per_atom": 2, "magnetic_order": "none"}, "notes_on_the_results": {"notes": ["The electrons' response keeps r²SCAN's own gap, which is about 1.9 eV on its k-mesh, though a mesh can miss the band edges. The cell is clamped, as above its acoustic resonances, so the part that a piezoelectric strain adds is left out.", "The product n³r is largest for about the same light and field as r.", "The ratio of n³r to the clamped permittivity along the field is largest for about the same light and field as r."]}, "run_times": {"this_property": ["r²SCAN DFPT Raman tensors and χ⁽²⁾ with their ground state (16 atoms, 3×3×3 k-mesh, 5×5×5 k-mesh for the density and further k-points of its own for the field's response): 2.3 min on 16 vCPUs (AMD EPYC).", "r²SCAN DFPT Γ-point phonons, permittivity and Born charges with their ground state (16 atoms, 4×4×4 k-mesh, 4×4×4 k-mesh for the density and further k-points of its own for the field's response): 49 s on 16 vCPUs (AMD EPYC).", "Together these used 49 vCPU-minutes."]}}